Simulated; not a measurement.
{"formula": "Co3(BO3)2", "space_group": "P2_12_12", "property": "electric field gradients and quadrupole couplings", "method": {"name": "r²SCAN+U (U = 2.3 eV on Co)", "program": "dft", "known_error": "In our tests on 74 crystals, none a known magnet or with a U, 83 quadrupole couplings lay typically 10% from the measured ones, but small ones can be far off, and in four salts with nearly degenerate d orbitals Fe's Mössbauer splittings were mostly 1.6 to 3 times too large."}, "notes": ["The gradients are for atoms at rest. Vzz is the tensor's principal value of largest size. A coupling is the size of eQVzz/h, for the isotope's tabulated quadrupole moment Q (Stone, IAEA, INDC(NDS)-0833, 2021). A site's number counts its element's sites in the structure's order.", "The remaining notes are on the crystal's structure and ground state.", "The crystal's structure is within 0.1 Å of space group Pnnm.", "In our tests on oxides, the gap in r²SCAN with a U missed measured ones by 0.5 eV on average, and was about as often too wide as too narrow.", "r²SCAN+U can choose the wrong magnetic order, or give one to a crystal that really has none.", "With a U, an order of the d orbitals can distort a crystal far more than it really does."], "caution": "The crystal's structure or ground state is in some doubt; see the notes after the results.", "structure": {"cell": {"a": 4.536, "b": 5.479, "c": 8.44}, "sites": [["Co", "2a", 0, 0, 0.061], ["Co", "2a", 0, 0, 0.4321], ["Co", "2b", 0, 0.5, 0.2519], ["B", "4c", 0.0412, 0.7458, 0.7493], ["O", "4c", 0.1936, 0.793, 0.6101], ["O", "4c", 0.1993, 0.7921, 0.8871], ["O", "4c", 0.2485, 0.8177, 0.2485]], "relaxed_in": "r²SCAN+U (U = 2.3 eV on Co)", "starting_structure": "a measured one from the Crystallography Open Database"}, "values": {"sites": {"Co1": {"Vzz_1e21_V_per_m2": -9.47, "asymmetry": 0.76, "isotope": "59Co", "quadrupole_coupling_size_MHz": 96.2, "highest_NQR_line_MHz": 19.3}, "Co2": {"Vzz_1e21_V_per_m2": 9.98, "asymmetry": 0.18, "isotope": "59Co", "quadrupole_coupling_size_MHz": 101, "highest_NQR_line_MHz": 21.7}, "Co3": {"Vzz_1e21_V_per_m2": -10.2, "asymmetry": 0.17, "isotope": "59Co", "quadrupole_coupling_size_MHz": 103, "highest_NQR_line_MHz": 22.1}, "B": {"Vzz_1e21_V_per_m2": 2.87, "asymmetry": 0.03, "Vzz_axis": "at 88° to its shortest bond (to O)", "isotope": "11B", "quadrupole_coupling_size_MHz": 2.82, "highest_NQR_line_MHz": 1.41}, "O1": {"Vzz_1e21_V_per_m2": -4.78, "asymmetry": 0.73, "isotope": "17O", "quadrupole_coupling_size_MHz": 2.96, "highest_NQR_line_MHz": 0.819}, "O2": {"Vzz_1e21_V_per_m2": -4.9, "asymmetry": 0.68, "isotope": "17O", "quadrupole_coupling_size_MHz": 3.03, "highest_NQR_line_MHz": 0.845}, "O3": {"Vzz_1e21_V_per_m2": -5.86, "asymmetry": 0.71, "isotope": "17O", "quadrupole_coupling_size_MHz": 3.63, "highest_NQR_line_MHz": 1.01}}}, "ground_state": {"method": "r²SCAN+U", "program": "dft", "energy_above_hull_meV_per_atom": 10, "magnetic_order": "antiferromagnetic"}, "notes_on_the_results": {"notes": ["By Löwdin's projections, B's p orbital along the axis of Vzz holds 0.54 electrons, and the two across it 0.65 each on average. These counts move charge from anions to cations, so they compare only between sites with like neighbours, and to about 0.03 electron. So small an imbalance says little about the gradient.", "The gradients are those of the magnetic state, whose order, uneven filling of the orbitals or slight distortion can give a site a gradient or an asymmetry that the structure's symmetry forbids. Where it makes a site's atoms differ, the largest is given. Vzz runs from −4.90 to −4.75 at O2. An NQR line leaves out the hyperfine field of that order, which would split it.", "The remaining notes are on the crystal's structure and ground state.", "The crystal's relaxation began in space group Pnnm with 22 atoms in the primitive cell, and didn't keep that symmetry.", "The electrons with a U may settle in several states, and this is the lowest that a search found in this cell."]}, "run_times": {"this_property": ["r²SCAN+U single point with electric field gradients (44 atoms, 96 k-points, spin-polarised): 2.7 min on 16 vCPUs (Intel Xeon).", "r²SCAN+U single point (44 atoms, 96 k-points, spin-polarised): 74 s on 16 vCPUs (AMD EPYC).", "Together these used 62 vCPU-minutes."]}}